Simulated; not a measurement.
{"formula": "ErPdZn", "space_group": "P-62m", "property": "electric field gradients and quadrupole couplings", "method": {"name": "r²SCAN", "program": "our DFT code", "known_error": "In our tests on 74 crystals, 83 quadrupole couplings of various elements lay typically 10% from the measured ones, and within 25% four times in five, though small ones can be far off."}, "notes": ["The gradients are for atoms at rest. Vzz is the tensor's principal value of largest size. A coupling is the size of eQVzz/h, for the isotope's tabulated quadrupole moment Q (Stone, IAEA, INDC(NDS)-0833, 2021). A site's number counts its element's sites in the structure's order.", "In our tests on five metals of lanthanides with 4f in the core, each relaxed in both codes, our DFT code's and VASP's gradients at atoms other than the lanthanide and Pt differed by up to a quarter, and small ones and their asymmetries by more.", "Any hyperfine field from the 4f moments of Er is left out.", "The remaining notes are on the crystal's structure and ground state.", "A real form can lie above another if it is made at high pressure or temperature. DFT can also misrank two forms, as r²SCAN puts rutile above anatase, and hcp Co above bcc.", "Er is calculated as trivalent, with its 4f electrons held in the core, so their moment and levels are left out. Its PAW file is pslibrary's, regenerated with an added f projector that was set by agreement with VASP."], "caution": "Some of these results are doubtful; see the notes after them.", "values": {"sites": {"Er": {"Vzz_1e21_V_per_m2": null}, "Pd1": {"Vzz_1e21_V_per_m2": null}, "Pd2": {"Vzz_1e21_V_per_m2": 11.3, "asymmetry": 0.0, "isotope": "105Pd", "quadrupole_coupling_size_MHz": 181, "highest_NQR_line_MHz": 54.2}, "Zn": {"Vzz_1e21_V_per_m2": 1.05, "asymmetry": 0.95, "Vzz_axis": "at right angles to c", "isotope": "67Zn", "quadrupole_coupling_size_MHz": 3.08, "highest_NQR_line_MHz": 0.822}}}, "structure": {"cell": {"a": 7.196, "c": 3.794}, "sites": [["Er", "3f", 0.4044, 0, 0], ["Pd", "1a", 0, 0, 0], ["Pd", "2d", "1/3", "2/3", 0.5], ["Zn", "3g", 0.7481, 0, 0.5]], "relaxed_in": "r²SCAN", "starting_structure": "a calculated one from the Materials Project"}, "ground_state": {"method": "r²SCAN", "program": "our DFT code", "energy_above_hull_meV_per_atom": 14, "magnetic_order_without_4f_moments": "none"}, "notes_on_the_results": {"notes": ["In 10²¹ V/m², Vzz comes out as +1.84 (asymmetry 0.57) at Er. That isn't given as a value, since the 4f electrons are frozen as a round shell, which leaves out their own gradient.", "In 10²¹ V/m², Vzz comes out as +0.34 (asymmetry 0.00) at Pd1. That isn't given as a value, since it changes much with the k-points.", "The gradient at Pd2 is what is left of large parts that cancel. In our repeats of gradients over 0.3 × 10²¹ V/m² that passed our other checks, our DFT code's and VASP's sizes differed by over a quarter at 3 of 36 sites of Pd and 12 of 55 of Pt.", "At Pd2, a coarser mesh of k-points may change the gradient by up to a quarter, or by 0.04 × 10²¹ V/m² where it is small.", "Where the asymmetry is near 1, Vzz's sign and axis say little.", "The remaining notes are on the crystal's structure and ground state.", "The crystal lies 14 meV per atom above another structure of this formula, one built by analogy with a form of ErPtZn, in space group Pnma."]}, "run_times": {"this_property": ["Our DFT code, r²SCAN single point with electric field gradients (9 atoms, 3,168 k-points): 29 s on 16 vCPUs (AMD EPYC).", "Our DFT code, r²SCAN single point with electric field gradients (9 atoms, 1,377 k-points): 48 s on 4 vCPUs (AMD EPYC).", "Together these used 11 vCPU-minutes."]}}